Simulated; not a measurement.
{"material": "P2₁/c Co₂Al₉(001) on Fm-3m NbN(100)", "family": "joints between two conductors", "design": {"substrate": "NbN", "film": "Co2Al9", "fit": 1}, "method": "One abrupt interface between two stoichiometric slabs in vacuum, at 0 K, with the film strained to the substrate. Indices are on the axes of each space group's standard setting. Each crystal was relaxed beforehand in r²SCAN+rVV10 in VASP. The learned potential PET-MAD ranked its faces and endings, and with D3 chose the arrangement, and but for magnetic metals and some other magnets set the film's thinning and inner displacements and each slab's far face, which DFT holds as they are. r²SCAN+rVV10 in our DFT code (PAW, 480 eV, dipole correction) relaxed up to 6 Å on each side of the interface, and the same atoms of each slab alone, for up to three pairs of endings. The values are those of the pair with the highest work of separation less the cost of its two cuts, which is the potential's less what the bare slabs gain in DFT.", "check_against_measurements": {"summary": "The works were compared with published values for 30 pairs. The 6 pairs of solid elements, whose values rest on estimated surface energies, were 0.27 J/m² off (root mean square), but the 24 of a metal on a carbide, nitride or boride, mostly measured as liquid drops and then raised by 28% (the median by which the solid metals' calculated surface energies exceed their liquids' measured surface tensions), were 1.3 J/m² too high on average, and their differences hardly beat predicting none (1.15 against 1.26 J/m²). The work functions of 41 faces, nearly all of elements, were 0.31 eV off, and 0.11 eV too low on average. Works between other compounds, and the distance, are unchecked. About a fifth of the library was added after this comparison: most of its magnets, ordered alloys and semimetals, every crystal of over 24 atoms, and those with Pr, Nd or a noble gas.", "properties": {"work of separation": {"bar": "missed, with an error in a change of 1.18 J/m², against a bar of 0.45 and 1.44 for predicting no change", "least_change_taken_as_resolved": "1.45 J/m²"}, "contact potential": {"bar": "missed, with an error in a change of 0.41 eV, against a bar of 0.30 and 0.82 for predicting no change", "least_change_taken_as_resolved": "0.45 eV"}}}, "warnings": ["Nothing tests how far the two crystals would react in time, or whether this interface could be grown. Other faces, endings or oxygen contents can give very different values."], "substrate": {"formula": "NbN", "space_group": "Fm-3m", "lattice_lengths_A": [4.404, 4.404, 4.404], "face": "(100)", "cells_in_the_ending": 1, "outer_planes_before_relaxing": "NbN, NbN at 2.2 Å", "on_the_relaxed_bare_face": "each element's outermost atom lies at a depth of 0.0 Å for N and 0.3 Å for Nb", "bare_work_function_eV": 3.09}, "film": {"formula": "Co2Al9", "space_group": "P2_1/c", "lattice_lengths_A": [6.127, 6.216, 8.448], "face": "(001)", "cells_in_the_ending": 1, "outer_planes_before_relaxing": "Co, Al₂ at 0.5 Å, Al₂ at 0.9 Å, Co at 1.4 Å", "on_the_relaxed_bare_face": "each element's outermost atom lies at a depth of 0.0 Å for Co and 0.1 Å for Al", "note": "The lattice lengths are the unstrained crystal's, and the bare levels the strained film's.", "bare_work_function_eV": 4.41}, "fit": "1 cell of Co₂Al₉(001) on 4 of NbN(100), with [010] along [011], in 38.8 Å² and 81 atoms; the film is strained by +1.7% and +0.2% in the plane and −0.2% along its normal", "values": {"work_of_separation_J_per_m2": 2.02, "shortest_distance_across_A": 1.92, "contact_potential_eV": 1.32}, "standard_errors": {}, "definitions": {"work_of_separation_J_per_m2": "The energy to part the interface into two relaxed slabs, with the film still strained.", "shortest_distance_across_A": "The shortest distance between an atom of the substrate and one of the film.", "contact_potential_eV": "The film's work function less the substrate's, on the bare faces that join."}, "search": ["the learned potential PET-MAD, with D3's dispersion, relaxed 32 placings of 2 pairs of endings, and has a work of separation of 2.26 J/m² for this one", "NbN ends, before relaxing and in one cell of its face, in NbN, NbN at 2.2 Å", "Co₂Al₉ ends, before relaxing and in one cell of its face, in Co, Al₂ at 0.5 Å, Al₂ at 0.9 Å, Co at 1.4 Å"], "other_endings": ["in the same DFT with Co₂Al₉ ending in Al, Al₃ at 0.4 Å, Al at 0.7 Å, Co at 1.8 Å, which ranks 0.20 J/m² behind: contact potential +1.04 eV and work of separation 1.85 J/m², with a bare work function of 4.13 eV for Co₂Al₉ and Al–N nearest across (its joined cell's furthest atom, of Al, moved 0.50 Å)"], "bonding": "shortest distance across 1.92 Å (Co–N, the film's atom first); contacts within 1.17 times their covalent radii and 0.7 Å of both atoms' shortest: Co–N 2.6 per nm² at 1.92 Å, Al–N 2.6 per nm² at 2.06 Å, Co–Nb 7.7 per nm² at 2.58–3.38 Å, Al–Nb 12.9 per nm² at 2.73–3.00 Å", "structure": {"cell_A": [[6.229, 0.0, 0.0], [0.0, 6.229, 0.0], [0.0, 0.0, 38.4]], "symbols": "Nb N Nb N Nb N Nb N Nb N Nb N Nb N Nb N Nb N Nb N Nb N Nb N Nb N Nb N Nb N Nb N Nb N Nb N Nb N Nb N Nb N Nb N Nb N Nb N Al Al Al Al Al Co Al Al Al Al Co Al Al Al Al Al Co Al Al Al Al Co Al Al Al Al Al Co Al Al Al Al Co", "substrate_atoms": 48, "positions_from_the_learned_potential_A": [[1.56, 1.56, 7.41], [0.01, 0.0, 7.14], [0.0, 0.0, 9.33], [1.56, 1.56, 9.52], [1.56, 1.56, 11.69], [0.0, -0.0, 11.69], [0.01, 0.22, 13.89], [1.79, 1.58, 13.81], [1.48, 1.63, 15.99], [0.07, 6.17, 16.18], [0.02, 0.12, 18.49], [1.55, 1.6, 18.13], [1.56, 4.67, 7.41], [0.01, 3.12, 7.14], [0.0, 3.12, 9.33], [1.56, 4.67, 9.52], [1.56, 4.67, 11.69], [0.0, 3.11, 11.69], [0.21, 3.13, 13.9], [1.56, 4.91, 13.9], [1.61, 4.61, 16.11], [6.13, 3.2, 16.08], [0.06, 3.17, 18.22], [1.59, 4.81, 18.33], [4.68, 1.56, 7.41], [3.12, 0.0, 7.14], [3.12, 0.0, 9.33], [4.67, 1.56, 9.52], [4.67, 1.56, 11.69], [3.11, -0.0, 11.69], [3.33, 0.03, 13.88], [4.67, 1.8, 13.8], [4.75, 1.47, 15.97], [3.05, 0.08, 16.17], [3.21, 0.2, 18.62], [4.74, 1.63, 18.06], [4.68, 4.67, 7.41], [3.12, 3.12, 7.14], [3.12, 3.12, 9.33], [4.67, 4.67, 9.52], [4.67, 4.67, 11.69], [3.11, 3.11, 11.69], [3.12, 3.36, 13.87], [4.91, 4.69, 13.83], [4.58, 4.79, 15.97], [3.2, 3.05, 16.03], [3.05, 3.15, 18.16], [4.67, 4.77, 18.16], [5.49, 2.34, 31.26], [0.59, 5.95, 31.18], [1.87, 3.63, 31.21], [3.15, 1.06, 31.12], [4.29, 4.79, 30.75], [1.17, 1.69, 29.9], [0.18, 3.86, 29.16], [5.26, 0.72, 29.14], [2.16, 5.78, 28.96], [3.25, 2.72, 28.95], [4.31, 4.83, 28.33], [1.22, 1.74, 27.38], [0.01, 5.48, 26.97], [5.03, 3.04, 26.96], [3.81, 0.6, 26.92], [2.63, 4.34, 26.63], [5.77, 1.25, 25.59], [0.62, 3.38, 25.07], [1.7, 0.3, 25.05], [4.81, 5.33, 24.75], [3.72, 2.26, 24.72], [2.66, 4.39, 24.19], [5.8, 1.27, 23.22], [0.73, 5.01, 22.81], [1.9, 2.58, 22.81], [3.07, 0.16, 22.78], [4.31, 3.98, 22.46], [1.2, 0.72, 21.37], [6.17, 2.79, 20.98], [5.16, 0.01, 21.02], [1.94, 4.73, 20.38], [3.35, 2.07, 20.69], [4.44, 4.24, 19.99]], "relaxed_positions_A": [[1.56, 1.56, 7.41], [0.01, 0.0, 7.14], [0.0, 0.0, 9.33], [1.56, 1.56, 9.52], [1.56, 1.56, 11.69], [0.0, 0.0, 11.69], [0.01, 0.19, 13.87], [1.74, 1.56, 13.79], [1.49, 1.57, 15.95], [0.04, 6.22, 16.16], [0.04, 0.2, 18.67], [1.53, 1.56, 18.11], [1.56, 4.67, 7.41], [0.01, 3.12, 7.14], [0.0, 3.12, 9.33], [1.56, 4.67, 9.52], [1.56, 4.67, 11.69], [0.0, 3.11, 11.69], [0.03, 2.96, 13.87], [1.41, 4.71, 13.94], [1.52, 4.64, 16.22], [6.13, 3.14, 16.06], [0.07, 3.21, 18.22], [1.54, 4.91, 18.39], [4.68, 1.56, 7.41], [3.12, 0.0, 7.14], [3.12, 0.0, 9.33], [4.67, 1.56, 9.52], [4.67, 1.56, 11.69], [3.11, 0.0, 11.69], [3.13, -0.15, 13.88], [4.51, 1.6, 13.82], [4.69, 1.44, 15.97], [3.02, 0.05, 16.15], [3.18, 0.22, 18.73], [4.69, 1.58, 18.06], [4.68, 4.67, 7.41], [3.12, 3.12, 7.14], [3.12, 3.12, 9.33], [4.67, 4.67, 9.52], [4.67, 4.67, 11.69], [3.11, 3.11, 11.69], [3.11, 3.34, 13.83], [4.86, 4.68, 13.85], [4.61, 4.82, 16.01], [3.15, 3.11, 16.0], [2.94, 3.18, 18.13], [4.63, 4.79, 18.22], [5.38, 2.31, 31.35], [0.49, 5.92, 31.27], [1.77, 3.6, 31.3], [3.05, 1.03, 31.2], [4.18, 4.76, 30.84], [1.06, 1.66, 29.99], [0.08, 3.83, 29.25], [5.15, 0.69, 29.23], [2.06, 5.75, 29.05], [3.14, 2.69, 29.04], [4.21, 4.8, 28.42], [1.12, 1.71, 27.47], [-0.09, 5.45, 27.06], [4.92, 3.01, 27.05], [3.7, 0.57, 27.01], [2.52, 4.31, 26.72], [5.66, 1.22, 25.68], [0.5, 3.36, 25.12], [1.59, 0.25, 25.12], [4.7, 5.31, 24.83], [3.59, 2.2, 24.8], [2.54, 4.34, 24.27], [5.68, 1.23, 23.29], [0.62, 4.97, 22.85], [1.78, 2.54, 22.86], [2.95, 0.12, 22.84], [4.22, 3.94, 22.53], [1.1, 0.68, 21.36], [6.08, 2.73, 20.94], [5.02, -0.01, 21.08], [1.84, 4.7, 20.42], [3.21, 2.1, 20.71], [4.33, 4.24, 20.04]], "largest_force_eV_per_A": 0.065}, "run_times": ["structure search with the learned potential PET-MAD and D3 (81 atoms): 248 s on 16 vCPUs (AMD EPYC).", "r²SCAN+rVV10 relaxation of a slab in our DFT code, 6 runs (33 to 81 atoms): 55 to 526 s each on 16 vCPUs (AMD EPYC).", "r²SCAN+rVV10 single point of a slab in our DFT code, 5 runs (33 to 81 atoms): 21 to 139 s each on 16 vCPUs (AMD EPYC, Intel Xeon)."]}